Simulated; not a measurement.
{"formula": "TaNiRuZn", "space_group": "I-4m2", "property": "optical response and colour of a metal", "method": {"name": "r²SCAN", "program": "dft", "known_error": "In our tests on 21 metals, its reflectance near 633 nm missed the measured one by 4 percentage points in the median, but by 19 to 28 in copper, TiN and AuAl₂, and in an earlier test by 38 in VN."}, "notes": ["The spectrum is that of independent particles, without local fields or spin–orbit coupling. The free electrons' damping isn't calculated, but taken as 0.1 eV. The transitions between bands are smeared by 0.1 eV, and their lifetimes, which would smooth peaks and dips, are left out.", "A reflectance is a flat surface's at normal incidence, and the colour is that of its mirror reflection in daylight. They and ε are means over polarisations. The film is free-standing and has that mean ε, and the sunlight is AM1.5G. The sphere is far smaller than the wavelength, and a value for a range is a mean over photon energy.", "The lowest plasmon is taken as the first energy at which ε₁ rises through zero with an ε₂ under 2, or under 5 if that zero is sharp. The strongest peak of energy loss can lie far higher. Over 8 eV ε₁ often grazes zero, so the plasmon can be many eV wide, and another zero could have counted. Its energy hasn't been tested against measurement."], "caution": "Some of these results are doubtful; see the notes after them.", "values": {"unscreened_plasma_energy_of_free_electrons_eV": 4.57, "least_unscreened_plasma_energy_over_polarisations_eV": 2.01, "polarisation_of_plasmon_and_onset": "along c", "lowest_plasmon_eV": 17.11, "interband_onset_eV": null, "reflectance_percent": {"450 nm": 55, "550 nm": 57, "633 nm": 53, "650 nm": 53}, "permittivity_at_633_nm": {"ε1": 12, "ε2": 27}, "interband_ε2": {"0.5 eV": 34, "0.75 eV": 25, "1 eV": 22, "1.25 eV": 22, "1.5 eV": 23, "2 eV": 27, "3 eV": 18, "5 eV": 11}, "colour_CIELAB": {"L*": 80, "a*": -2, "b*": 1, "C*": 3}, "sunlight_absorbed_by_an_opaque_piece_percent": 43, "daylight_through_a_10_nm_film_percent": 15, "width_of_hyperbolic_range_eV": 0.0, "absorption_of_a_small_sphere_in_water_um2_per_um3": {"400 to 700 nm": 10, "700 to 1350 nm": 4.3}, "mean_interband_ε2_from_800_to_2500_nm": 24}, "structure": {"cell": {"a": 4.021, "c": 6.802}, "sites": [["Ta", "2a", 0, 0, 0], ["Ni", "2c", 0, 0.5, 0.25], ["Ru", "2d", 0, 0.5, 0.75], ["Zn", "2b", 0, 0, 0.5]], "relaxed_in": "r²SCAN", "starting_structure": "a calculated one from the Alexandria database"}, "ground_state": {"method": "r²SCAN", "program": "dft", "energy_above_hull_meV_per_atom": 56, "magnetic_order": "none"}, "notes_on_the_results": {"notes": ["The free electrons' plasma energy is 4.57 eV (2.0 across c and 7.4 along c). The plasmon is given for light polarised along c, where the crystal conducts best. That polarisation's ε₁ first rises through zero at 1.50 eV, but with an ε₂ of 14 that is too damped to count as a plasmon. The lowest zero that is sharp, or has little loss, is the plasmon at 17.11 eV.", "Up to 8 eV, the mean ε₂ of the transitions between bands has a local peak of 30 at 2.2 eV. For light polarised along c, the ε₂ of the transitions between bands is already over 1 at 0.3 eV, the lowest energy that is looked at, so no onset is given. A clear window, in which it stays under 1 just above the plasmon, is looked for only where the plasmon lies under 5 eV.", "At 633 nm, depending on the polarisation, it reflects 56% across c and 48% along c, a contrast of 9 points by the unrounded values.", "The absorption of a small sphere of it in water has no strong, clear peak between 0.5 and 5 eV, but rises to 47 μm² per μm³ by 5 eV. The sphere's plasmon needs ε₁ near −3.5 and a small ε₂.", "From 0.3 eV, the lowest energy that is looked at, to 1.50 eV, ε₁ is negative for one polarisation and positive for another, and that is the widest of several such stretches. But to count as hyperbolic it has to be larger in size than ε₂ in both, and no such range is 0.05 eV wide. Within that stretch it comes nearest at 0.88 eV, where ε is 24 + 29i across c and −51 + 19i along c.", "Its free electrons move almost only along one direction. Such a metal often opens a gap by a Peierls distortion, which needs a larger cell or less symmetry than the relaxation allows."]}, "run_times": {"this_property": ["r²SCAN single point with independent-particle optics (4 atoms, 1,024 k-points, 63 bands, k·p interpolation between the k-points): 73 s on 4 vCPUs (Intel Xeon)."]}}